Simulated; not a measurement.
{"property": "the formation energy and dipole of a step, from a vicinal face", "crystal": "hcp Co", "terrace": "(10-10)", "step": "the step along [-12-10]", "vicinal_face": "(20-21)", "PBEsol_sizes_ang": {"terraces' width": 7.92, "step's period": 2.45, "step's height": 2.13}, "series": ["The step along [-12-10] on Co(10-10), by the terraces' width", "The step along [-12-10] between (10-10) terraces, on the (20-21) faces of hcp crystals, by the crystal"], "method": "Plane-wave PAW DFT in VASP 6.6.1, in r²SCAN+rVV10, PBEsol, RPBE and LDA, with the dataset Co (made for PBE), a cutoff of 400 eV and 0.3 eV of first-order Methfessel–Paxton smearing, from which the energies are extrapolated to none. In rVV10, b is 11.95. PBEsol relaxed the atoms, keeping their symmetry, until no force passed 0.009 eV/Å, with rough real-space projectors and 39 k-points in the whole zone. Each method's energy is a single point on that structure, stretched to the method's own bulk lattice, on 189 k-points in PBEsol and as dense a mesh in the others. Each slab's energy includes a small correction for the truncation of its Ewald sum. The runs began ferromagnetic, with collinear spins. There is no spin–orbit, zero-point or thermal term. No reconstruction was tried, though some real faces and edges have one.", "definitions": "A vicinal face is a regular staircase of terraces and steps, each one layer high. The step's energy is the face's energy less that of its terraces, for each period or length of step, so it includes the steps' interaction at this spacing. The terraces' part is read from a straight line through the energies of relaxed flat slabs of 4 to 12 layers, whose single points have 1092 k-points, at as many Co atoms for the area projected on the terrace. That fit, and the mean that gives the terrace's work function, weight the thicker slabs more. A layer is a close pair of atomic planes, and the terrace ends in a whole pair. The edge can end at different rows of atoms, and 2 such endings are given, from the lowest in PBEsol up. The dipole is the fall in the work function from the flat terrace's, times the face's area for each period of step and the vacuum's permittivity, and is positive with its positive end outward. Each slab was cut from the bulk crystal with a centre of inversion, so that its two faces are alike, and no atom is held. Lengths are in Å, and atoms are listed from the outermost in. Neighbours are those within 2.92 Å as cut. An atom's move and the mean change in its distances to them are from the slab as cut. Its d centre is the mean energy of its filled d states, relative to the Fermi level. Its moment is that within its PAW sphere.", "known_errors": "This method missed our check against 13 measured step energies, some of which are free energies at high temperature. r²SCAN+rVV10's median error was 17% (PBEsol 11%, LDA 14%, RPBE 41%), within our mark of 20%, but only 61% of clearly different pairs came in the right order, where we asked for 80%. Its eight values on Cu, Ag, Pt and Pb were all within 20%, and two on TiN(100) within 31%. On Nb(110) it was five times the measured value, whose surface probably held oxygen. Its dipoles were 28% under the measured one on Cu(111), and 76% under on Pt(111). In PBEsol tests, steps' energies on Cu(111), Cu(100), Ru(0001), Mo(110) and Ir(111) stayed within ±1.5% in slabs 16 to 24 Å thick. Al's were up to 17% higher at 18 Å than at 24 Å with a denser k-mesh and wider smearing, and their dipoles were up to 3.5 times as large, or of the other sign. From 24 to 36 Å, four of Al's then stayed within ±3%, though their dipoles still moved by 10 to 28%. One on Ir(110) varied by ±9% from 18 to 30 Å, one on Pb(100) by ±10% from 18 to 24 Å, and one on Pb(111) by ±13% from 18 to 36 Å. On wide terraces of Cu and Ag, a k-mesh 1.7 times as dense each way moved them by 1 to 3%. Relaxing in each method moved those on Cu, Ru, Mo and TiN(100) by at most 0.5%. None of 13 steps found a lower structure when shaken in a cell twice as long. For cobalt, r²SCAN+rVV10 may be unreliable. Unlike PBEsol, RPBE and the LDA, it puts the fcc crystal below the hcp one in our runs, and its energies of steps on fcc Co(100) are 53 to 71% above PBEsol's.", "endings": [{"ending": "the first, in which the atom with fewest neighbours is Co, with 8", "step_energy_meV_per_period": {"r²SCAN+rVV10": 319, "PBEsol": 321, "RPBE": 269, "LDA": 337}, "step_energy_meV_per_ang": {"r²SCAN+rVV10": 129.4, "PBEsol": 130.7, "RPBE": 107.1, "LDA": 138.7}, "agreement": "The methods agree on its sign, and their range is 22% of their mean.", "changes_in_PBEsol's_energy_per_period_in_numerical_checks": {"a slab about 13 Å thick in place of 18": "-2 meV (1%)", "a k-mesh about 1.25 times as coarse each way": "+1 meV (0%)", "the two flat slabs of the nearest thicknesses in place of the line through all": "+2 meV (1%)"}, "vicinal_face's_surface_energy_J_per_m2": {"r²SCAN+rVV10": 2.837, "PBEsol": 2.857, "RPBE": 2.14, "LDA": 3.121}, "vicinal_face's_work_function_eV": {"r²SCAN+rVV10": 4.82, "PBEsol": 4.88, "RPBE": 4.54, "LDA": 5.18}, "step_dipole_debye_per_period": {"r²SCAN+rVV10": -0.006, "PBEsol": -0.024, "RPBE": -0.016, "LDA": -0.026}, "change_in_PBEsol's_dipole_on_the_thinner_slab": "-0.005 debye (19%)", "in_PBEsol": {"missing_neighbours_per_period_beyond_the_terraces'": 1.0, "estimate_from_the_terrace's_energy_and_square_roots_of_neighbour_counts_meV_per_period": 283, "fall_in_the_step's_energy_by_relaxation_meV_per_period": 5, "slab": {"face": "(20-21)", "atoms": {"Co": 34}, "thickness_in_the_terrace's_layers": 8.5, "cell_ang": [[2.454, 0.0, 0.0], [1.227, 8.202, 0.0], [0.0, 0.0, 28.6]], "upper_face's_atoms_that_lack_neighbours": ["Co at 1.23 0.88 22.52; 8 neighbours; moved by +0.00 +0.03 -0.08; bonds -1.2%; d centre -2.01 eV; 1.74 μB", "Co at 2.45 2.96 22.36; 8 neighbours; moved by +0.00 +0.01 -0.07; bonds -1.1%; d centre -2.03 eV; 1.77 μB", "Co at 2.45 5.23 21.58; 9 neighbours; moved by +0.00 +0.00 +0.01; bonds -0.3%; d centre -2.06 eV; 1.74 μB", "Co at 1.23 7.32 21.43; 10 neighbours; moved by +0.00 -0.01 +0.04; bonds -0.1%; d centre -2.10 eV; 1.66 μB"]}}}, {"ending": "the second, in which the atom with fewest neighbours is Co, with 6", "step_energy_meV_per_period": {"r²SCAN+rVV10": 631, "PBEsol": 690, "RPBE": 552, "LDA": 738}, "step_energy_meV_per_ang": {"r²SCAN+rVV10": 255.8, "PBEsol": 281.0, "RPBE": 219.7, "LDA": 303.7}, "agreement": "The methods agree on its sign, and their range is 28% of their mean.", "changes_in_PBEsol's_energy_per_period_in_numerical_checks": {"a slab about 13 Å thick in place of 18": "-1 meV (0%)", "a k-mesh about 1.25 times as coarse each way": "+1 meV (0%)", "the two flat slabs of the nearest thicknesses in place of the line through all": "+2 meV (0%)"}, "vicinal_face's_surface_energy_J_per_m2": {"r²SCAN+rVV10": 3.081, "PBEsol": 3.15, "RPBE": 2.354, "LDA": 3.447}, "vicinal_face's_work_function_eV": {"r²SCAN+rVV10": 4.38, "PBEsol": 4.44, "RPBE": 4.15, "LDA": 4.76}, "step_dipole_debye_per_period": {"r²SCAN+rVV10": 0.229, "PBEsol": 0.211, "RPBE": 0.203, "LDA": 0.192}, "change_in_PBEsol's_dipole_on_the_thinner_slab": "-0.004 debye (2%)", "in_PBEsol": {"missing_neighbours_per_period_beyond_the_terraces'": 3.0, "estimate_from_the_terrace's_energy_and_square_roots_of_neighbour_counts_meV_per_period": 917, "fall_in_the_step's_energy_by_relaxation_meV_per_period": 126, "slab": {"face": "(20-21)", "atoms": {"Co": 34}, "thickness_in_the_terrace's_layers": 8.5, "cell_ang": [[2.454, 0.0, 0.0], [1.227, 8.202, 0.0], [0.0, 0.0, 29.6]], "upper_face's_atoms_that_lack_neighbours": ["Co at 1.23 2.79 23.38; 6 neighbours; moved by +0.00 +0.03 -0.23; bonds -3.1%; d centre -1.98 eV; 1.84 μB", "Co at 2.45 7.17 22.52; 8 neighbours; moved by +0.00 +0.03 -0.06; bonds -1.2%; d centre -2.07 eV; 1.78 μB", "Co at 2.45 1.03 22.42; 10 neighbours; moved by +0.00 +0.00 +0.00; bonds -0.7%; d centre -2.17 eV; 1.66 μB", "Co at 2.45 3.36 21.51; 11 neighbours; moved by +0.00 +0.04 -0.05; bonds -1.2%; d centre -2.29 eV; 1.58 μB", "Co at 1.23 5.41 21.43; 10 neighbours; moved by +0.00 +0.00 +0.04; bonds -0.2%; d centre -2.14 eV; 1.69 μB"]}}}], "terrace's_surface_energy_J_per_m2": {"r²SCAN+rVV10": 2.677, "PBEsol": 2.694, "RPBE": 2.004, "LDA": 2.948}, "terrace's_work_function_eV": {"r²SCAN+rVV10": 4.81, "PBEsol": 4.84, "RPBE": 4.51, "LDA": 5.13}, "bulk_lattices_ang": {"r²SCAN+rVV10": {"a": 2.465, "c": 4.004}, "PBEsol": {"a": 2.454, "c": 3.961}, "RPBE": {"a": 2.514, "c": 4.067}, "LDA": {"a": 2.43, "c": 3.918}}, "bulk_moments_muB": {"r²SCAN+rVV10": 1.8, "PBEsol": 1.59, "RPBE": 1.66, "LDA": 1.51}, "run_times": ["r²SCAN+rVV10 fit of a bulk lattice, in VASP (2 atoms): 2,502 s on 16 vCPUs (AMD EPYC).", "PBEsol fit of a bulk lattice, in VASP (2 atoms): 775 s on 16 vCPUs (AMD EPYC).", "RPBE fit of a bulk lattice, in VASP (2 atoms): 839 s on 16 vCPUs (AMD EPYC).", "LDA fit of a bulk lattice, in VASP (2 atoms): 757 s on 16 vCPUs (AMD EPYC).", "PBEsol relaxation of a slab, in VASP, 2 runs (34 atoms): 898 to 1,187 s each on 32 vCPUs (AMD EPYC).", "r²SCAN+rVV10 single point of a slab, in VASP, 3 runs (24 to 34 atoms): 5,352 to 30,586 s each on 32 vCPUs (AMD EPYC).", "PBEsol relaxation of a slab, in VASP, 11 runs (8 to 24 atoms): 483 to 14,269 s each on 16 vCPUs (AMD EPYC, Intel Xeon).", "r²SCAN+rVV10 single point of a slab, in VASP, 8 runs (8 to 22 atoms): 2,505 to 25,838 s each on 16 vCPUs (AMD EPYC, Intel Xeon).", "PBEsol relaxation of a slab, in VASP, which ended unfinished (22 atoms): 7,482 s on 16 vCPUs (AMD EPYC).", "single point of a slab in VASP, with no result as it passed its time limit: 36,004 s on 16 vCPUs (AMD EPYC).", "PBEsol single point of a slab, in VASP, 4 runs (34 atoms): 1,062 to 2,711 s each on 32 vCPUs (AMD EPYC).", "PBEsol single point of a slab, in VASP, 11 runs (8 to 24 atoms): 852 to 23,743 s each on 16 vCPUs (AMD EPYC, Intel Xeon).", "RPBE single point of a slab, in VASP, 2 runs (34 atoms): 2,058 to 2,802 s each on 32 vCPUs (AMD EPYC).", "RPBE single point of a slab, in VASP, 9 runs (8 to 24 atoms): 1,079 to 11,704 s each on 16 vCPUs (AMD EPYC, Intel Xeon).", "LDA single point of a slab, in VASP, 2 runs (34 atoms): 2,155 to 3,239 s each on 32 vCPUs (AMD EPYC, Intel Xeon).", "LDA single point of a slab, in VASP, 15 runs (8 to 24 atoms): 778 to 13,845 s each on 16 vCPUs (AMD EPYC, Intel Xeon)."]}